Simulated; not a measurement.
{"formula": "KNa2YSi6O15", "space_group": "Imma", "property": "point defect", "of": {"defect": "Mg on Y's site"}, "method": {"name": "r²SCAN supercell at one k-point, searched from several starting structures in PBEsol, corrected for its size, and set against HSE06's band edges", "program": "VASP 6.6.1, with our DFT code for the band edges and the permittivity, and pydefect 0.10.1 for the correction", "known_error": "Twenty-four acceptors' levels were 0.26 eV from measured ones on average, and mostly too deep, and localised holes were up to 0.8 eV too deep; formation energies were 0.5 eV off for Schottky and Frenkel pairs, nearly all in halides, and a like calculation of neutral oxygen vacancies was 0.8 eV off."}, "notes": ["Charges from +1 to −1 were calculated, in a supercell of 100 atoms whose images lie 10.1 Å apart. There, at one mean-value k-point, away from Γ, VASP relaxed ten defect structures with PBEsol, and then, with r²SCAN, the best at each charge that the defect held. A relaxation stops, often at its first step in the second functional, once it is predicted to gain under 4 meV more in the first or 8 meV in the second, and that gain is counted. One that runs out of steps may have up to 50 meV left. The size correction (after Kumagai and Oba) uses a static permittivity of 5.8 to 7.6 by axis.", "The remaining notes are on the crystal's structure and ground state.", "The gap in r²SCAN is typically 20 to 30% too narrow, by our tests."], "caution": "Some of these results are doubtful; see the notes after them.", "structure": {"cell": {"a": 8.567, "b": 14.973, "c": 10.611}, "sites": [["K", "4e", 0, 0.25, 0.1803], ["Na", "8g", 0.25, 0.508, 0.25], ["Y", "4a", 0, 0, 0], ["Si", "8h", 0, 0.15, 0.7154], ["Si", "16j", 0.1722, 0.1456, 0.4686], ["O", "4e", 0, 0.25, 0.7749], ["O", "8h", 0, 0.0724, 0.8163], ["O", "8h", 0, 0.1202, 0.408], ["O", "8i", 0.2043, 0.25, 0.429], ["O", "16j", 0.1526, 0.1391, 0.6218], ["O", "16j", 0.1906, 0.0862, 0.0847]], "relaxed_in": "r²SCAN", "starting_structure": "a calculated one from the Materials Project"}, "values": {"host_band_gap_eV": 6.71, "stable_charges": [0, -1], "further_charges_may_be_stable": true, "transition_levels": [{"charges": "0/-1", "above_valence_band_eV": 2.2, "below_conduction_band_eV": 4.51, "kind": "hole localised at the defect"}], "formation_energy_with_fermi_level_at_valence_band_top_eV": {"0": 1.52, "-1": 3.72}, "formation_energy_with_fermi_level_in_mid_gap_eV": 0.36, "growth_for_these_energies": {"favours_the_defect": "most", "chemical_potentials_from_elements_at_0_K_eV": {"Mg": -5.24, "Y": -9.21}, "in_equilibrium_with": ["O₂ gas at 1000 K and 1 bar", "solid SiO₂ from the Materials Project", "solid Na₂Si₂O₅ from the Materials Project", "solid K₂MgSi₄O₁₀ (structure by analogy)", "solid KNaMg₅Si₁₂O₃₀ from the Materials Project"]}, "unpaired_electrons": {"0": 1, "-1": 0}, "capture_of_a_carrier": {"charge_before": 0, "captures": "electron", "zero_phonon_line_eV": 4.51, "relaxation_energy_eV": 1.75, "mean_phonon_energy_meV": 78, "huang_rhys_factor": null, "classical_barrier_to_nonradiative_capture_eV": 1.09, "emission_peak_if_radiative_eV": 2.76, "emission_width_at_300_K_eV": 0.91}}, "ground_state": {"method": "r²SCAN", "program": "our DFT code", "energy_above_hull_meV_per_atom": 0, "magnetic_order": "none"}, "notes_on_the_results": {"notes": ["Aligned by the mean electrostatic potential, HSE06's valence-band top lies 0.84 eV below r²SCAN's, and its conduction-band bottom 0.28 eV above r²SCAN's, whose gap is 5.60 eV with the supercell's settings. Unless it is said below, a deep level stays put while those edges move, so its depth changes by that edge's shift.", "At the level (0/−1) the hole is localised on a pair of O that were 3.04 Å apart. Its energy is taken from the orbital that it empties, in the distorted cell with that orbital filled, since r²SCAN would spread it out, and moves with the valence-band top from r²SCAN to HSE06. It isn't known whether the defect can turn positive, since no starting structure put a second hole into the first one's distortion.", "At a charge of −1, it has 6 O at 2.14 to 2.19 Å, where Y had 6 O at 2.23 to 2.27 Å. At a charge of 0 the defect has the localised hole. It is shared by two O, which close from 3.04 to 2.39 Å and hold 49% and 43% of its orbital.", "At a charge of 0 the defect can capture an electron from the conduction-band bottom, which frees 4.51 eV. The atoms then move, by 5.7 amu^½ Å in mass-weighted distance, and give 1.75 eV to phonons, so the emission peaks at 2.76 eV. Of that relaxation, 0.42 eV is the correction for the cell's size, mostly for the ions' polarisation beyond it. The motion and its forces are only those within the cell. By the forces that set off that motion, the phonons' mean energy is 78 meV, and so the Huang–Rhys factor is 23. That makes the band 0.87 eV wide at half its height in the cold, and 0.91 eV at 300 K. The two states' parabolas cross 1.1 eV up, which is the classical barrier to capture without light. Any error in HSE06's gap passes into these energies. Stiff modes rule the phonons' mean energy, and far softer ones the atoms' motion, so that Huang–Rhys factor can't be trusted. In our tests in GaN, this method's emission peaks were 0.15 to 0.9 eV too low.", "By this method a hole also traps itself in the perfect crystal, by 1.08 eV, so no more than the rest of its depth binds it to the defect.", "O₂ is taken as no richer than at 1000 K and 1 bar, and all else is at 0 K. With the Fermi level less than 2.99 eV below the conduction-band bottom its energy is below zero, so it would form until it had pushed the Fermi level back.", "Only the nearest neighbours are listed, so longer bonds may be left out. HSE06 often makes so wide a gap too narrow, by a few tenths of an eV or, in the widest, by over 2 eV, so levels may lie further from one edge or both than is given, and one just inside the true gap may be missed. The edges' error also passes into the formation energies of charged states, and of those with a shallow or localised carrier."]}, "run_times": {"this_property": ["Our DFT code, r²SCAN single point (50 atoms, 16 k-points): 23 s on 4 vCPUs (AMD EPYC).", "Our DFT code, HSE06 single point with band energies (50 atoms, 16 k-points, bands at 2 k-points): 3.1 min on 32 vCPUs (AMD EPYC).", "Our DFT code, r²SCAN single point with band energies (50 atoms, 36 k-points, bands at 4 k-points): 26 s on 16 vCPUs (AMD EPYC).", "Our DFT code, r²SCAN DFPT Γ-point phonons, permittivity and Born charges with their ground state (50 atoms, 16 k-points, further k-points of its own for the field's response): 2.2 min on 16 vCPUs (AMD EPYC).", "pydefect, finite-size charge corrections, 17 runs: 2 to 4 s each on 4 vCPUs, summing to 49 s.", "Its runs, timed or not, include those on the perfect crystal, and any on an element, but not those behind its hull of competing phases."]}}